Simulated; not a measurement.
{"formula": "K2PbF6", "space_group": "P-3m1", "property": "orbital make-up of the electronic states", "method": {"name": "r²SCAN, with Löwdin's projections of the states", "program": "our DFT code", "known_error": "In our tests on 61 crystals, our DFT code and VASP agreed within 0.05 eV on a centre and 1 point on a share nine times in ten, but another choice of orbitals often changes a share by 10 to 60% of itself, and typically moves a centre by 0.1 eV, or by 0.3 for an early metal's d and 0.7 for a metal's p."}, "notes": ["Our DFT code projects the states on free atoms' orbitals, made orthogonal by Löwdin's method, and our own script averages over energy, so counts and shares are approximate.", "A shell's centre is the mean energy of the middle 80% of its filled states, over all its element's atoms, and its marks are the means around their 10% and 90% points. Its count includes its share of the bonds, so a formally empty shell has one too.", "What a shell has below the lowest energy that is counted, as in the 2s bands of N, O and F, is left out, so its count can be short.", "Energies are from the valence-band top, and states are counted down to −12 eV, or −17 for K 3p and Pb 6s. A shell may have gaps between its marks, so its centre is a mean and needn't be a level. Weight in a distant band can pull a mark far out, and the centre too.", "The shares of the highest filled and the lowest empty state are means over any states that are degenerate with them. Those within 0.3 eV can differ, since a flatter band nearby can outweigh that state.", "The rest of the states lies in shells that aren't named, such as most elements' outer s, or in no orbital, as between the atoms. Most metals' empty p shells aren't projected on, so their neighbours' counts and shares take in part of that weight.", "These states are calculated without spin–orbit coupling, which would split Pb 6p.", "The remaining notes are on the crystal's structure and ground state.", "The gap of a halide in r²SCAN is typically 25 to 35% too narrow, by our tests."], "values": {"filled_shells": {"K 3p": {"electrons_per_atom": 6.0, "centre_eV": -9.06, "lower_mark_eV": -9.1, "upper_mark_eV": -9.0}, "Pb 6s": {"electrons_per_atom": 0.8, "centre_eV": -5.5, "lower_mark_eV": -5.6, "upper_mark_eV": -5.4}, "Pb 6p": {"electrons_per_atom": 0.7, "centre_eV": -2.31, "lower_mark_eV": -2.8, "upper_mark_eV": -1.5}, "F 2p": {"electrons_per_atom": 5.6, "centre_eV": -0.86, "lower_mark_eV": -2.6, "upper_mark_eV": -0.1}}, "shares_within_0.3_eV_of_the_valence_band_top_percent": {"F 2p": 98, "the rest": 2}, "shares_within_0.3_eV_of_the_conduction_band_bottom_percent": {"F 2p": 39, "Pb 6s": 38, "the rest": 23}, "shares_of_the_highest_filled_state_percent": {"F 2p": 98, "the rest": 2}, "shares_of_the_lowest_empty_state_percent": {"F 2p": 36, "Pb 6s": 35, "the rest": 29}}, "structure": {"cell": {"a": 6.019, "c": 4.565}, "sites": [["K", "2d", "1/3", "2/3", 0.2906], ["Pb", "1a", 0, 0, 0], ["F", "6i", 0.1692, 0.8308, 0.7608]], "relaxed_in": "r²SCAN", "starting_structure": "a calculated one, made by putting other elements into a structure from the Materials Project or the Crystallography Open Database and relaxing it with the learned potential PET-OMat"}, "ground_state": {"method": "r²SCAN", "program": "our DFT code", "energy_above_hull_meV_per_atom": 0, "magnetic_order": "none"}, "notes_on_the_results": {"notes": ["The highest energy at which K 3p holds most of the states is −8.96 eV, and the next band begins 3.30 eV above that."]}, "run_times": {"this_property": ["Our DFT code, r²SCAN single point with density of states (9 atoms, 150 k-points, 1,452-point k-mesh for the density of states): 5 s on 16 vCPUs (AMD EPYC)."]}}